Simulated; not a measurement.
{"formula": "AlN", "space_group": "P6_3mc", "property": "relaxed structure and formation energy", "method": {"name": "r²SCAN", "program": "dft", "known_error": "On compounds other than oxides and halides in our tests, it missed measured formation enthalpies by 0.06 eV per atom and volumes by 1.6% on average. Its competing phases and elements may have used any of our builds. Put on one zero, their energies agreed within 0.13 meV per atom in nine of ten, but about one magnetic run in fifty ended in another state."}, "notes": ["A learned potential took the relaxation's first steps, and DFT finished it. No distortion of lower symmetry was looked for, except any that an order of spins or orbitals brings, so the crystal may be unstable against one.", "The hull is built from a list of measured and predicted phases of these elements, in the same method. Most of those were relaxed by a learned potential and then loosely by DFT, which in a few left the potential's cell as it was.", "A label such as Al1 counts that element's sites, in the structure's order.", "A crystal with this formula and space group has been made, but this one began from another, predicted structure, and needn't have the same arrangement of atoms.", "The formation energy is relative to fcc Al and N₂ molecules.", "The gap in r²SCAN is typically 20 to 30% too narrow, by our tests."], "structure": {"cell": {"a": 3.097, "c": 10.034}, "sites": [["Al", "2a", 0, 0, 0], ["Al", "2b", "1/3", "2/3", 0.2489], ["N", "2a", 0, 0, 0.3105], ["N", "2b", "1/3", "2/3", 0.0605]], "relaxed_in": "r²SCAN", "before_relaxation": {"source": "a calculated one from the Open Quantum Materials Database", "space_group": "P6_3mc", "cell": {"a": 3.1, "c": 10.045}, "sites": [["Al", "2a", 0, 0, 0], ["Al", "2b", "1/3", "2/3", 0.2489], ["N", "2a", 0, 0, 0.3105], ["N", "2b", "1/3", "2/3", 0.0604]]}}, "values": {"formation_energy_eV_per_atom": -1.618, "energy_above_hull_meV_per_atom": 13, "cohesive_energy_eV_per_atom": 5.81, "band_gap_eV": 4.67, "gap_is_direct": false, "least_direct_gap_eV": 4.86, "density_g_per_cm3": 3.27, "volume_Å3_per_atom": 10.42, "magnetic_order": "none", "dimensions_of_bonding": 3, "is_polar": true, "nearest_neighbours_Å": {"Al–N": 1.89}, "neighbours": {"Al1": "4 N (3 at 1.89 and 1 at 1.90 Å) [AlN₄ tetrahedron]", "Al2": "4 N at 1.89 Å [AlN₄ tetrahedron]", "N1": "4 Al (3 at 1.89 and 1 at 1.90 Å)", "N2": "4 Al at 1.89 Å"}, "shortest_distances_of_other_pairs_Å": {"Al–Al": 3.07}, "lowest_mixture_of_other_formulas": [{"formula": "N2", "space_group": "Pa-3", "share_of_atoms": 0.5, "formation_energy_eV_per_atom": -0.016, "structure_is_from": "the Materials Project"}, {"formula": "Al", "share_of_atoms": 0.5}], "energy_above_that_mixture_meV_per_atom": -1610}, "measured": ["Measured on AlN (4H, P63mc): band gap 5.9 eV (film, 298 K, approximate value, epitaxial layer on 4H-SiC, reflectance spectra).", "Measured on AlN (hexagonal, P63mc): cohesive energy 5.8 eV per atom (atomization energy from thermochemical data at 298 K).", "Measured on AlN (wurtzite, P63mc): cohesive energy 5.81 eV per atom.", "Measured on AlN (wurtzite, P63mc): cohesive energy 5.83 eV per atom.", "Measured on AlN (hexagonal, P63mc): density 3.26 g/cm³ (theoretical).", "Measured on AlN (hexagonal, P63mc): density 3.255 g/cm³ (298 K).", "Measured on AlN (phase not stated): density 3.26 g/cm³ (298 K, hexagonal).", "Measured on AlN (hexagonal, P63mc): formation enthalpy -318 kJ/mol (298 K).", "Measured on AlN (hexagonal, P63mc): formation enthalpy -318 kJ/mol (298.15 K)."], "notes_on_the_results": {"notes": ["Through its 4 N, each Al shares corners with 12 Al (Al–N–Al 109 to 110°).", "The crystal lies 13 meV per atom above another structure of this formula, a measured one (COD 9008860) in space group P6_3mc too but with its atoms arranged differently. That structure has a formation energy of −1.631 eV per atom and 10.4 Å³ per atom, and is listed with 4 atoms in its primitive cell. On its own mesh of k-points, that structure's gap is 4.9 eV in r²SCAN.", "No moments survive from a start with parallel spins.", "The band gap is indirect, from Γ to M. The least direct gap lies at Γ."]}, "run_times": {"relaxation_and_ground_state": ["The learned potential PET-MAD, first guess at the structure, which DFT may not use (8 atoms): 12 s on 4 vCPUs (Intel Xeon).", "r²SCAN single point, 2 runs (8 atoms): 6 s (576 k-points) and 7 s (192 k-points, spin-polarised) on 4 vCPUs (AMD EPYC).", "r²SCAN relaxation (8 atoms, 192 k-points, 4 steps): 5 s on 4 vCPUs (AMD EPYC).", "r²SCAN single point with band energies, 3 runs (8 atoms, 192 k-points): from 4 s (bands at 18 k-points) to 6 s (bands at 78 k-points) on 4 vCPUs (AMD EPYC), summing to 14 s.", "Together these used 2.9 vCPU-minutes."]}}